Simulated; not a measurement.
{"formula": "Lu2V2O7", "space_group": "Fd-3m", "property": "surface energy and work function", "of": {"face": "(1 1 1)", "terminations": ["3 O, with O at 0.25 Å beneath it as cut", "3 O, with LuV3 at 0.47 Å beneath it as cut"]}, "method": {"name": "r²SCAN on a slab", "program": "dft", "known_error": "In our r²SCAN tests on four faces of Fe and Ni, work functions were 0.25 to 1.0 eV too low, and Fe's mean surface energy matched measurement; other magnets' are untested."}, "notes": ["The slab was started in the crystal's magnetic order, and no other was tried at the face.", "The surface stress is rough: in our test on one face of a metal, it went from 0.8 to 1.9 N/m with the mesh and the thickness.", "The moments are sizes, for each element's outermost atoms, however deep those lie. Each is within a sphere whose radius is about 0.4 of its atom's shortest bond, so a change in that bond at the face changes the value by that alone.", "The cut breaks 9.4 Lu–O (2.14 to 2.41 Å) and 7.1 V–O (1.93 Å) bonds per nm², for the two new faces together.", "The slab's two sides differ, so its energy and stress are their means, and any pair of numbers is in the order of the terminations.", "The slab's atoms weren't shaken in DFT, so any distortion that orders the orbitals at the face may have been missed. In our tests with a U on six faces whose ions have a choice of orbitals, shaking lowered two surface energies, by 12 and 23%.", "The slab is bare and stoichiometric. A learned potential (PET-OMat) chose its cut and starting positions, from which r²SCAN relaxed it, with its middle held. A reconstruction may have been missed, and no other thickness was tried.", "The remaining notes are on the crystal's structure and ground state.", "Without a U, r²SCAN can turn an insulating oxide or halide with moments into a metal.", "r²SCAN can give a metal moments that are too large, or that the real one lacks, and can choose the wrong order."], "caution": "Some of these results are doubtful; see the notes after them.", "values": {"mean_surface_energy_J_per_m2": 0.97, "work_function_eV": [5.58, 3.72], "mean_tensile_surface_stress_averaged_over_directions_N_per_m": 2.2, "outer_atoms_move_out_from_slab_middle_A": [{"O": -0.05}, {"O": {"least": -0.2, "greatest": 0.18}}], "moment_within_spheres_of_topmost_atoms_μB": [{"V": 0.02}, {"V": {"least": 0.71, "greatest": 1.17}}], "their_moment_within_spheres_in_the_crystal_μB": [{"V": 0.83}, {"V": 0.83}]}, "structure": {"origin_choice": 2, "cell": {"a": 9.899}, "sites": [["Lu", "16c", 0, 0, 0], ["V", "16d", 0.5, 0.5, 0.5], ["O", "8a", 0.125, 0.125, 0.125], ["O", "48f", 0.418, 0.125, 0.125]], "relaxed_in": "r²SCAN", "starting_structure": "a calculated one from the Materials Project", "slab": {"atoms": 88, "thickness_A": 11.4, "surface_cell": {"a": 7.0, "b": 12.12, "gamma": 90.0}}}, "ground_state": {"method": "r²SCAN", "program": "dft", "energy_above_hull_meV_per_atom": 45, "magnetic_order": "ferromagnetic"}, "notes_on_the_results": {"notes": ["Relaxing doubles the face's cell.", "It moves O atoms by up to 1.2 Å, so the values are of a face that has rearranged, and may no longer end as it was cut.", "In r²SCAN+U (U = 1 eV on V) the crystal has a gap of 0.55 eV. Here it's relaxed and cut without the U, since our slabs can't be started from the orbitals that it fills with one. The slab's d or f electrons may still have settled in other orbitals than the crystal's, which isn't checked directly.", "The remaining notes are on the crystal's structure and ground state.", "Learned potentials relaxed some other structures of this formula and put them higher, and DFT didn't calculate them, so one may still be lower.", "The V ions lie on a symmetry axis and, by a rough count from the net moment, may have their d level partly filled, and no run started from a Jahn–Teller distortion that alternates from ion to ion. So r²SCAN could have missed a gap that needs such a distortion, or an order of the orbitals or charges."]}, "run_times": {"this_property": ["The learned potential PET-OMat, first guess at the structure, which DFT may not use (22 atoms): 9 s on 4 vCPUs (AMD EPYC).", "The learned potential PET-OMat, screening and relaxations of candidate slabs, 5 runs: from 7 s (at most 96 atoms) to 3.7 min (at most 96 atoms, 4 faces) on 16 vCPUs (AMD EPYC), summing to 11 min.", "r²SCAN relaxation in a fixed cell, 2 runs (spin-polarised, cell with vacuum): 99 min (66 atoms, 24 k-points, 11 steps) and 3.2 h (88 atoms, 18 k-points, 13 steps) on 16 vCPUs.", "r²SCAN relaxation in a fixed cell, 2 runs (110 atoms, 18 k-points, spin-polarised, cell with vacuum): 2.3 h (8 steps) and 2.7 h (11 steps) on 32 vCPUs (Intel Xeon).", "r²SCAN single point, 4 runs (spin-polarised): from 13 min (44 atoms, 480 k-points) to 87 min (110 atoms, 32 k-points, cell with vacuum) on 32 vCPUs, summing to 3.4 h.", "r²SCAN single point, 3 runs (spin-polarised): from 5.1 min (22 atoms, 912 k-points) to 35 min (66 atoms, 48 k-points, cell with vacuum) on 16 vCPUs, summing to 49 min.", "Together these used 363 vCPU-hours.", "These runs were for 4 cuts of its faces together."]}}